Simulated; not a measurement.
{"formula": "Y5NpN6", "space_group": "C2/m", "property": "magnetic ground state among collinear orders", "method": {"name": "r²SCAN", "program": "dft", "known_error": "On compounds of Ce, Yb and the actinides in our tests, it told rightly whether a magnet has a net moment or is an antiferromagnet in 29 of 41, and gave moments to 30 of 43 that have no magnetic order."}, "notes": ["The moments are spins alone, and a site's is that within a sphere whose radius is about 0.4 of its atom's shortest bond.", "A label such as N2 counts that element's sites, in the structure's order.", "The values with spin–orbit coupling rest on a further run, with no atom moved and the spins started along c. All the others leave it out. A small change in an actinide's spin doesn't show that the coupling matters little.", "A partly filled 5f shell has several states in r²SCAN, and a calculation can end in one that is up to 0.1 eV per atom above the lowest, with another gap and another ranking of the magnetic orders. In our tests, r²SCAN's volumes for metals with moments on uranium, plutonium or americium ran from 6% too small to 15% too large.", "The moments on neptunium are the spins alone, without the orbital moment, which opposes the spin and is usually as large or larger. The real moments on neptunium, and their order, may be quite different, and in many such metals they vanish.", "DFT can miss strong correlation in the 5f bands of neptunium, so the real states at the Fermi level may be quite different.", "r²SCAN can give a metal moments that are too large, or that the real one lacks, and can choose the wrong order."], "caution": "Some of these results are doubtful; see the notes after them.", "structure": {"cell": {"a": 5.997, "b": 10.39, "c": 6, "beta": 109.44}, "sites": [["Y", "2a", 0, 0, 0], ["Y", "4g", 0, 0.3325, 0], ["Y", "4h", 0, 0.1665, 0.5], ["Np", "2d", 0, 0.5, 0.5], ["N", "4i", 0.2557, 0, 0.7456], ["N", "8j", 0.2455, 0.3368, 0.747]], "relaxed_in": "r²SCAN", "starting_structure": "a calculated one from the Alexandria database"}, "values": {"magnetic_order": "antiferromagnetic", "kind_of_order_is_decided_in_this_method": false, "net_moment_μB_per_formula_unit": 0.0, "site_moments_μB": {"Np": [2.64, -2.64], "N2": [0.03, -0.03]}, "with_spin_orbit": {"sizes_of_spin_moments_μB": {"Np": 2.47}}, "without_it_on_the_same_k_points": {"sizes_of_spin_moments_μB": {"Np": 2.64}}, "list_of_orders": [{"order": "the ground state's order (spins opposed in half of the Np–Np pairs at 6.00 Å and none at 6.93 Å)", "energy_meV_per_magnetic_atom": -6.2}, {"order": "spins opposed in 1/4 of the Np–Np pairs at 6.00 Å and all at 6.93 Å", "energy_meV_per_magnetic_atom": -4.9}, {"order": "spins opposed in half of the Np–Np pairs at 6.00 Å and all at 6.93 Å", "energy_meV_per_magnetic_atom": -2.5}, {"order": "spins opposed in 3/4 of the Np–Np pairs at 6.00 Å and none at 6.93 Å", "energy_meV_per_magnetic_atom": -1.4}, {"order": "parallel spins", "energy_meV_per_magnetic_atom": 0}]}, "ground_state": {"method": "r²SCAN", "program": "dft", "energy_above_hull_meV_per_atom": 0}, "notes_on_the_results": {"notes": ["By their coarse meshes of k-points, the list's energies can be several meV off.", "The magnetic order is undecided, since the lowest states are too close to rank with confidence. One of them has a net moment of 3.1 μB per formula unit, and the values are for another. Spins are opposed in half of the Np–Np pairs at 6.00 Å and in none at 6.93 Å. The spins form alternating (010) layers, 5.2 Å apart.", "This is the lowest state found from seven collinear starts. The list's distances and energies, per Np, are from rougher runs with fewer k-points, on the structure relaxed from parallel spins. With the full k-points, and relaxed only where that promised a gain, this state lies 2.8 meV per Np below parallel spins. Relaxing this order promised next to no gain, so its structure is the one to which the parallel start relaxed. The list leaves out further states, from +1.4 up."]}}